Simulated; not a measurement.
{"formula": "RbCrSn2Cl8", "space_group": "P-1", "property": "band gap", "method": {"name": "HSE06, without phonons or spin–orbit coupling, but for the values that name the coupling", "program": "dft", "known_error": "In our tests on 44 magnetic insulators of 3d metals, HSE06 missed the measured gap, mostly an edge of absorption, by 0.7 eV on average, and was usually too wide."}, "notes": ["Whether the gap is direct is judged in the zone of the magnetic cell, which is twice as large as the crystal's primitive cell and folds its bands.", "Excitations within a partly filled d shell can absorb light far below this gap.", "That is with the moments along c, and is only an estimate, since a magnet's band edges may be other states in the two methods.", "The remaining notes are on the crystal's structure and ground state.", "r²SCAN+U+rVV10 can choose the wrong magnetic order, or give one to a crystal that really has none."], "values": {"band_gap_eV": 2.9, "gap_type": "indirect", "least_direct_gap_eV": 3.0, "band_gap_with_spin_orbit_eV": 2.9, "sizes_of_the_largest_moments_within_atomic_spheres_μB": {"Cr": 2.75}}, "structure": {"cell": {"a": 6.726, "b": 6.428, "c": 8.126, "alpha": 71.44, "beta": 88.44, "gamma": 88.95}, "sites": [["Rb", "1a", 0, 0, 0], ["Cr", "1g", 0, 0.5, 0.5], ["Sn", "2i", 0.4565, 0.4677, 0.2658], ["Cl", "2i", 0.0522, 0.3969, 0.2442], ["Cl", "2i", 0.2415, 0.7724, 0.3865], ["Cl", "2i", 0.2469, 0.2482, 0.6406], ["Cl", "2i", 0.4456, 0.7681, 0.9706]], "relaxed_in": "r²SCAN+U+rVV10 (U = 1 eV on Cr)", "starting_structure": "a calculated one from the Alexandria database"}, "ground_state": {"method": "r²SCAN+U+rVV10", "program": "dft", "energy_above_hull_meV_per_atom": 23, "band_gap_eV": 2.03, "band_gap_with_spin_orbit_eV": 2.02, "magnetic_order": "antiferromagnetic"}, "notes_on_the_results": {"notes": ["Spin–orbit coupling doesn't change the gap in r²SCAN+U+rVV10 on this structure, and so is taken not to change HSE06's."]}, "run_times": {"this_property": ["HSE06 single point with band energies (24 atoms, 12 k-points, bands at 7 k-points, spin-polarised): 1.8 min on 32 vCPUs (Intel Xeon)."]}}